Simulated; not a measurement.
{"formula": "PbFe12O19", "space_group": "P6_3/mmc", "property": "the band gap in LAK, TASK, mTASK or HLE17, semilocal stand-ins for a hybrid", "method": {"name": "a meta-GGA made for gaps, starting from the crystal as relaxed in r²SCAN+U (U = 2.5 eV on Fe)", "program": "VASP 6.6.1", "settings": {"functional": "HLE17"}, "run_in": "HLE17", "in_general": "Each meta-GGA is self-consistent on the ground state's structure and magnetic order, without spin–orbit coupling. Against measured gaps, our mean signed errors for s–p semiconductors and for insulators over 4.5 eV were: TASK +0.1 and −0.5 eV, mTASK +0.4 and +0.5, LAK −0.2 and −2.4, HLE17 −0.3 and −1.7, and r²SCAN −0.6 and −2.5. All were low for oxides with empty d shells, and TASK averaged −0.7 in oxides and fluorides. VASP gives the levels, and our own scripts find the band edges. Any check in GPAW calls Libxc through a wrapper of our own for LAK and HLE17, and makes some of its PAW files afresh.", "caveats": ["HLE17's authors scaled its exchange and correlation empirically, partly to match semiconductors' measured band gaps, and this crystal may have been among those used."]}, "structure": {"cell": {"a": 5.906, "c": 23.056}, "sites": [["Pb", "2c", "1/3", "2/3", 0.25], ["Fe", "2a", 0, 0, 0], ["Fe", "2b", 0, 0, 0.25], ["Fe", "4f", "1/3", "2/3", 0.5272], ["Fe", "4f", "1/3", "2/3", 0.6909], ["Fe", "12k", 0.1687, 0.3374, 0.1091], ["O", "4e", 0, 0, 0.152], ["O", "4f", "1/3", "2/3", 0.0552], ["O", "6h", 0.8178, 0.6356, 0.25], ["O", "12k", 0.1568, 0.3136, 0.5525], ["O", "12k", 0.4966, 0.9932, 0.1507]], "relaxed_in": "r²SCAN+U (U = 2.5 eV on Fe)", "starting_structure": "a calculated one from the Materials Project"}, "values": {"band_gap_in_HLE17_in_eV": 1.29, "excess_of_the_least_direct_gap_over_the_band_gap_in_HLE17_in_eV": 0.25}, "notes_on_the_results": {"notes": ["Band gap in HLE17, by VASP, on the structure and in the magnetic order that r²SCAN+U gave: 1.29 eV, from the top of the valence bands at Γ in the majority spin to the bottom of the conduction bands at Γ in the other. The least direct gap within one spin is 1.54 eV, at a point near k = (0.23, 0, 0). Here k is in the reciprocal axes of the conventional cell.", "Band gap in r²SCAN+U itself, by our DFT code in the ground state: 1.88 eV, from the top of the valence bands at a point near k = (0.07, 0, 0) in the majority spin to the bottom of the conduction bands at Γ in the other.", "Moments within atomic spheres in HLE17: Fe 3.66 to 3.89 μB (r²SCAN+U has 3.75 to 3.96), O 0.03 to 0.46 μB (r²SCAN+U has 0.02 to 0.38)."]}, "run_times": {"this_calculation": ["VASP, HLE17 ground state and band-edge search, including its r²SCAN start (64 atoms, 16 k-points, spin-polarised): 5.4 h on 16 vCPUs (Intel Xeon)."]}}